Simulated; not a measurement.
{"formula": "Rb2Te", "space_group": "Pnma", "property": "electric field gradients and quadrupole couplings", "method": {"name": "r²SCAN+rVV10", "program": "dft", "known_error": "In our tests on 74 crystals, 83 quadrupole couplings of various elements lay typically 10% from the measured ones, and within 25% four times in five, though small ones can be far off."}, "notes": ["The gradients are for atoms at rest. Vzz is the tensor's principal value of largest size. A coupling is the size of eQVzz/h, for the isotope's tabulated quadrupole moment Q (Stone, IAEA, INDC(NDS)-0833, 2021). A site's number counts its element's sites in the structure's order.", "Spin–orbit coupling is left out, which can move the gradients at and beside Te. In our tests it moved some heavy elements' by next to nothing, and Bi's in Bi₂Se₃ by over half.", "The remaining notes are on the crystal's structure and ground state.", "The gap in r²SCAN+rVV10 is typically 20 to 30% too narrow, by our tests.", "With spin–orbit coupling a gap in r²SCAN+rVV10 is usually too narrow, so it needn't be nearer the real one than the gap without."], "caution": "Some of these results are doubtful; see the notes after them.", "structure": {"cell": {"a": 8.861, "b": 5.542, "c": 10.986}, "sites": [["Rb", "4c", 0.0311, 0.25, 0.1794], ["Rb", "4c", 0.1536, 0.25, 0.5713], ["Te", "4c", 0.2467, 0.25, 0.8849]], "relaxed_in": "r²SCAN+rVV10", "starting_structure": "a calculated one from the Open Quantum Materials Database"}, "values": {"sites": {"Rb1": {"Vzz_1e21_V_per_m2": 2.5, "asymmetry": 0.37, "Vzz_axis": "towards a neighbouring Te", "isotope": "87Rb", "quadrupole_coupling_size_MHz": 8.05, "highest_NQR_line_MHz": 4.12}, "Rb2": {"Vzz_1e21_V_per_m2": -3.31, "asymmetry": 0.37, "Vzz_axis": "at 30° to its shortest bond (to Te)", "isotope": "87Rb", "quadrupole_coupling_size_MHz": 10.7, "highest_NQR_line_MHz": 5.47}, "Te": {"Vzz_1e21_V_per_m2": 1.88, "asymmetry": 0.83}}}, "ground_state": {"method": "r²SCAN+rVV10", "program": "dft", "energy_above_hull_meV_per_atom": 0, "magnetic_order": "none"}, "notes_on_the_results": {"notes": ["Where the asymmetry is near 1, Vzz's sign and axis say little."]}, "run_times": {"this_property": ["r²SCAN+rVV10 single point with electric field gradients (12 atoms, 90 k-points): 28 s on 4 vCPUs (AMD EPYC)."]}}